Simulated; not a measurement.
{"formula": "V4Mo5Cr", "space_group": "P4/mmm", "property": "electric field gradients and quadrupole couplings", "method": {"name": "r²SCAN", "program": "dft", "known_error": "In our tests on 74 crystals, 83 quadrupole couplings of various elements lay typically 10% from the measured ones, and within 25% four times in five, though small ones can be far off."}, "notes": ["The gradients are for atoms at rest. Vzz is the tensor's principal value of largest size. A coupling is the size of eQVzz/h, for the isotope's tabulated quadrupole moment Q (Stone, IAEA, INDC(NDS)-0833, 2021). A site's number counts its element's sites in the structure's order.", "The remaining notes are on the crystal's structure and ground state.", "r²SCAN puts the magnetic metals Cr, Fe and Co too low in energy beside many of their compounds, so one that has been made can seem unstable, most of all where that element is among its competing phases."], "caution": "Some of these results are doubtful; see the notes after them.", "structure": {"cell": {"a": 3.045, "c": 15.248}, "sites": [["V", "2g", 0, 0, 0.1005], ["V", "2g", 0, 0, 0.3012], ["Mo", "1c", 0.5, 0.5, 0], ["Mo", "2h", 0.5, 0.5, 0.2017], ["Mo", "2h", 0.5, 0.5, 0.4029], ["Cr", "1b", 0, 0, 0.5]], "relaxed_in": "r²SCAN", "starting_structure": "a calculated one from the Alexandria database"}, "values": {"sites": {"V1": {"Vzz_1e21_V_per_m2": -0.03}, "V2": {"Vzz_1e21_V_per_m2": 0.38, "asymmetry": 0.0, "Vzz_axis": "along c", "isotope": "51V", "quadrupole_coupling_size_MHz": 0.478, "highest_NQR_line_MHz": 0.102}, "Mo1": {"Vzz_1e21_V_per_m2": null}, "Mo2": {"Vzz_1e21_V_per_m2": 0.24, "asymmetry": 0.0, "isotope": "95Mo", "quadrupole_coupling_size_MHz": 0.128, "highest_NQR_line_MHz": 0.038}, "Mo3": {"Vzz_1e21_V_per_m2": -0.17, "asymmetry": 0.0, "isotope": "95Mo", "quadrupole_coupling_size_MHz": 0.09, "highest_NQR_line_MHz": 0.027}, "Cr": {"Vzz_1e21_V_per_m2": -1.02, "asymmetry": 0.0, "isotope": "53Cr", "quadrupole_coupling_size_MHz": 3.7, "highest_NQR_line_MHz": 1.85}}}, "ground_state": {"method": "r²SCAN", "program": "dft", "energy_above_hull_meV_per_atom": 44, "magnetic_order": "none"}, "notes_on_the_results": {"notes": ["In 10²¹ V/m², Vzz comes out as −0.1 (asymmetry 0.00) at Mo1. That isn't given as a value, since it changes much with the k-points.", "At V1, a coarser mesh of k-points changes the gradient by 66%.", "At V2, a coarser mesh of k-points changes the gradient by 9%.", "By Löwdin's projections, V1's d orbitals hold 3.92 electrons, and dxy + dx²−y² − (dxz + dyz)/2 − dz² is 0.00, with z along the axis of Vzz; V2's d orbitals hold 3.91 electrons, and dxy + dx²−y² − (dxz + dyz)/2 − dz² is +0.01, with z along the axis of Vzz. These counts move charge from anions to cations, so they compare only between sites with like neighbours, and to about 0.03 electron. A positive imbalance makes Vzz more positive, but uneven p orbitals, which aren't counted, often outweigh it.", "At Mo2, Mo3 and Cr, a coarser mesh of k-points may change the gradient by up to a quarter, or by 0.04 × 10²¹ V/m² where it is small.", "At V1 the asymmetry comes out as 0.00, with Vzz along c, and 51V's coupling and highest NQR line as 0.037 and 0.008 MHz. Only Vzz is given as a value, and it shows only that the gradient is near zero, since in a metal so small a one may be mostly the k-mesh's noise."]}, "run_times": {"this_property": ["r²SCAN single point with electric field gradients (10 atoms, 2,888 k-points): 18 s on 16 vCPUs (AMD EPYC).", "r²SCAN single point with electric field gradients (10 atoms, 1,350 k-points): 36 s on 4 vCPUs (AMD EPYC).", "r²SCAN single point (10 atoms, 676 k-points): 32 s on 4 vCPUs (AMD EPYC).", "Together these used 9.3 vCPU-minutes."]}}